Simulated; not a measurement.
{"formula": "Cs3RbCa2F9", "space_group": "P-3m1", "property": "Bader charges", "method": {"name": "r²SCAN, with Bader's analysis of the density", "program": "our DFT code", "known_error": "In our tests on over 100 crystals, our DFT code's and VASP's mean charges of an element differed by 0.01 e in the median, and by about 0.3 e at most, in perchlorates, where our DFT code's match a calculation with all the electrons."}, "notes": ["Sites are numbered by element in the order of the structure's list, and are given only where an element's atoms differ by 0.05 e or more.", "A Bader charge is not an oxidation state: in a salt it's usually smaller, and in an alloy it also counts how the atoms share the space.", "Our own script averages the atoms' charges, and gives any maximum of the density on a bond between two like atoms of a non-metal or metalloid to those atoms.", "Electrons between the atoms, as in an electride, count as an atom's unless the density has a maximum there.", "The remaining notes are on the crystal's structure and ground state.", "r²SCAN can give a metal moments that are too large, or that the real one lacks, and can choose the wrong order."], "caution": "The crystal's structure or ground state is in some doubt; see the notes after the results.", "structure": {"cell": {"a": 6.618, "c": 8.286}, "sites": [["Cs", "1a", 0, 0, 0], ["Cs", "2d", "1/3", "2/3", 0.349], ["Rb", "1b", 0, 0, 0.5], ["Ca", "2d", "1/3", "2/3", 0.8591], ["F", "3e", 0.5, 0, 0], ["F", "6i", 0.1837, 0.8163, 0.6887]], "relaxed_in": "r²SCAN", "starting_structure": "a calculated one from the Alexandria database"}, "values": {"mean_charges_e": {"Cs": 0.92, "Rb": 0.9, "Ca": 1.66, "F": -0.78}, "charges_of_unlike_sites_e": {"F1": -0.84, "F2": -0.74}, "mean_basin_volumes_Å3": {"Cs": 36.7, "Rb": 22.8, "Ca": 11.4, "F": 17.6}}, "ground_state": {"method": "r²SCAN", "program": "our DFT code", "energy_above_hull_meV_per_atom": 75, "magnetic_order": "ferromagnetic", "kind_of_order_is_decided_in_this_method": false}, "notes_on_the_results": {"notes": ["The remaining notes are on the crystal's structure and ground state.", "The magnetic order is undecided, since the lowest states are too close to rank with confidence.", "The ground state's Fermi level lies less than 0.1 eV below a gap of about 7.3 eV, with 1 hole between them for every 15 atoms. The crystal's carriers and moments are those of holes in its anions' p bands. A functional without exact exchange spreads such holes too far, and so can a hybrid on the same symmetric structure. A real crystal would probably trap them, on single anions or in bonds between two, and not be a magnetic metal."]}, "run_times": {"this_property": ["Our DFT code, r²SCAN single point with Bader charges (15 atoms, 288 k-points, spin-polarised): 41 s on 16 vCPUs (Intel Xeon)."]}}